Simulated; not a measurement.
{"material": "amorphous Zr₀.₈Si₀.₂O₁.₇₁N₀.₁₉ on GaN", "family": "amorphous insulators on GaN and silicon carbide", "design": {"channel": "GaN", "host": "Zr", "guest": "Si", "share": 0.2, "nitrogen": 0.1}, "what": "one periodic stack of amorphous Zr₀.₈Si₀.₂O₁.₇₁N₀.₁₉ and GaN(0001), with two interfaces", "formula": "Ga120Zr30H18N128O73Si8", "method": "Quenched from the melt with the learned potential PET-MAD, and partly relaxed in r²SCAN with the channel's inner planes held. The barriers use this stack's line-up, HSE06 edges for the channel, and dielectric-dependent PBE0 edges for the vibrating glass. The channel is two mirrored halves, whose backs are capped with hydrogen and face each other across a gap.", "check_against_measurements": {"summary": "Barriers for holes were compared with 18 photoemission values from three groups, mostly of simple oxides on GaN. A change of insulator within one group's values was 0.63 eV off, against 1.03 eV for predicting no change, but among the metal oxides alone it was hardly better than predicting no change. Barriers for electrons failed the same check (1.6 eV off, no better than no change), and oxynitrides, the interface's own dipole and the other properties are unchecked.", "properties": {"barrier for holes": {"bar": "missed, with an error in a change of 0.63 eV, where 0.5 was allowed and predicting no change gives 1.03", "least_change_taken_as_resolved": "0.65 eV"}}, "failed": {"barrier for electrons": "an error in a change of 1.63 eV, against a bar of 0.50 and 1.60 for predicting no change"}}, "caveats": ["The hybrid's gaps of these glasses can miss those of real films by about 2 eV either way. Silica's is 9.9 eV against a measured 8.9 (Afanas'ev and Stesmans, 2000), and MgO's barriers on GaN are 2.3 eV for holes and 0.1 for electrons, against a measured 1.2 and 2.8 (Supardan and colleagues, 2019)."], "caution": "Some of these results are doubtful; see the notes after them.", "against_photoemission": "This very pair wasn't compared. In the check's ZrO₂ on GaN, the insulator's conduction edge over the channel's valence edge is 0.32 eV below one group's measured value, and the barrier for holes is 0.75 eV above one group's measured value. Nitrogen moves the valence edge, and this design may miss by another amount.", "quench_ps": 13.8, "barriers_ev": {"electrons": 1.253, "holes": 0.779}, "r2scan_gap_at_one_k_point_ev": 1.847, "largest_force_left_ev_angstrom": 0.151, "structure_from_learned_potential": {"lattice_angstrom": [[9.567, 5.524, 0.0], [-9.567, 5.524, 0.0], [0.0, 0.0, 45.336]], "sites_fractional": [["Ga", 0.0015, 0.5038, 0.6206], ["Ga", 0.1711, 0.8356, 0.6157], ["Ga", 0.9989, 0.0027, 0.6196], ["Ga", 0.1702, 0.3397, 0.6177], ["Ga", 0.3331, 0.6682, 0.6203], ["Ga", 0.33, 0.1645, 0.6199], ["Ga", 0.4966, 0.5034, 0.6175], ["Ga", 0.6643, 0.8359, 0.6181], ["Ga", 0.5028, 0.0087, 0.6146], ["Ga", 0.6667, 0.3456, 0.6209], ["Ga", 0.8309, 0.6744, 0.6209], ["Ga", 0.8289, 0.1673, 0.6175], ["N", 0.1662, 0.665, 0.6046], ["N", 0.3332, 0.0039, 0.6024], ["N", 0.1654, 0.169, 0.6058], ["N", 0.3325, 0.5042, 0.6031], ["N", 0.4977, 0.8366, 0.605], ["N", 0.496, 0.3324, 0.6053], ["N", 0.6649, 0.6698, 0.6035], ["N", 0.8335, 0.0041, 0.6041], ["N", 0.6697, 0.1794, 0.6043], ["N", 0.8366, 0.5082, 0.6064], ["N", 0.0015, 0.836, 0.6055], ["N", 0.9993, 0.3358, 0.6057], ["Ga", 0.1667, 0.6654, 0.5616], ["Ga", 0.333, 0.001, 0.5604], ["Ga", 0.1666, 0.1666, 0.5621], ["Ga", 0.3337, 0.5008, 0.561], ["Ga", 0.4994, 0.8325, 0.5616], ["Ga", 0.4995, 0.3326, 0.5621], ["Ga", 0.6668, 0.6669, 0.5614], ["Ga", 0.8336, 0.0004, 0.5615], ["Ga", 0.6679, 0.1697, 0.5612], ["Ga", 0.8339, 0.5013, 0.5627], ["Ga", 0.9992, 0.8331, 0.562], ["Ga", 0.0001, 0.3341, 0.562], ["N", 0.0, 0.5, 0.5475], ["N", 0.1667, 0.8333, 0.5475], ["N", 0.0, 0.0, 0.5475], ["N", 0.1667, 0.3333, 0.5475], ["N", 0.3333, 0.6667, 0.5475], ["N", 0.3333, 0.1667, 0.5475], ["N", 0.5, 0.5, 0.5475], ["N", 0.6667, 0.8333, 0.5475], ["N", 0.5, 0.0, 0.5475], ["N", 0.6667, 0.3333, 0.5475], ["N", 0.8333, 0.6667, 0.5475], ["N", 0.8333, 0.1667, 0.5475], ["Ga", 0.0, 0.5, 0.5043], ["Ga", 0.1667, 0.8333, 0.5043], ["Ga", 0.0, 0.0, 0.5043], ["Ga", 0.1667, 0.3333, 0.5043], ["Ga", 0.3333, 0.6667, 0.5043], ["Ga", 0.3333, 0.1667, 0.5043], ["Ga", 0.5, 0.5, 0.5043], ["Ga", 0.6667, 0.8333, 0.5043], ["Ga", 0.5, 0.0, 0.5043], ["Ga", 0.6667, 0.3333, 0.5043], ["Ga", 0.8333, 0.6667, 0.5043], ["Ga", 0.8333, 0.1667, 0.5043], ["N", 0.1667, 0.6667, 0.4902], ["N", 0.3333, 1.0, 0.4902], ["N", 0.1667, 0.1667, 0.4902], ["N", 0.3333, 0.5, 0.4902], ["N", 0.5, 0.8333, 0.4902], ["N", 0.5, 0.3333, 0.4902], ["N", 0.6667, 0.6667, 0.4902], ["N", 0.8333, 1.0, 0.4902], ["N", 0.6667, 0.1667, 0.4902], ["N", 0.8333, 0.5, 0.4902], ["N", 0.0, 0.8333, 0.4902], ["N", 1.0, 0.3333, 0.4902], ["Ga", 0.1667, 0.6667, 0.447], ["Ga", 0.3333, 1.0, 0.447], ["Ga", 0.1667, 0.1667, 0.447], ["Ga", 0.3333, 0.5, 0.447], ["Ga", 0.5, 0.8333, 0.447], ["Ga", 0.5, 0.3333, 0.447], ["Ga", 0.6667, 0.6667, 0.447], ["Ga", 0.8333, 1.0, 0.447], ["Ga", 0.6667, 0.1667, 0.447], ["Ga", 0.8333, 0.5, 0.447], ["Ga", 0.0, 0.8333, 0.447], ["Ga", 1.0, 0.3333, 0.447], ["N", 0.0, 0.5, 0.4329], ["N", 0.1667, 0.8333, 0.4329], ["N", 0.0, 0.0, 0.4329], ["N", 0.1667, 0.3333, 0.4329], ["N", 0.3333, 0.6667, 0.4329], ["N", 0.3333, 0.1667, 0.4329], ["N", 0.5, 0.5, 0.4329], ["N", 0.6667, 0.8333, 0.4329], ["N", 0.5, 0.0, 0.4329], ["N", 0.6667, 0.3333, 0.4329], ["N", 0.8333, 0.6667, 0.4329], ["N", 0.8333, 0.1667, 0.4329], ["Ga", 0.0, 0.5, 0.3897], ["Ga", 0.1667, 0.8333, 0.3897], ["Ga", 0.0, 0.0, 0.3897], ["Ga", 0.1667, 0.3333, 0.3897], ["Ga", 0.3333, 0.6667, 0.3897], ["Ga", 0.3333, 0.1667, 0.3897], ["Ga", 0.5, 0.5, 0.3897], ["Ga", 0.6667, 0.8333, 0.3897], ["Ga", 0.5, 0.0, 0.3897], ["Ga", 0.6667, 0.3333, 0.3897], ["Ga", 0.8333, 0.6667, 0.3897], ["Ga", 0.8333, 0.1667, 0.3897], ["N", 0.1667, 0.6667, 0.3756], ["N", 0.3333, 1.0, 0.3756], ["N", 0.1667, 0.1667, 0.3756], ["N", 0.3333, 0.5, 0.3756], ["N", 0.5, 0.8333, 0.3756], ["N", 0.5, 0.3333, 0.3756], ["N", 0.6667, 0.6667, 0.3756], ["N", 0.8333, 1.0, 0.3756], ["N", 0.6667, 0.1667, 0.3756], ["N", 0.8333, 0.5, 0.3756], ["N", 0.0, 0.8333, 0.3756], ["N", 1.0, 0.3333, 0.3756], ["H", 0.3333, 1.0, 0.3531], ["H", 0.1667, 0.1667, 0.3531], ["H", 0.3333, 0.5, 0.3531], ["H", 0.5, 0.8333, 0.3531], ["H", 0.6667, 0.6667, 0.3531], ["H", 0.6667, 0.1667, 0.3531], ["H", 0.8333, 0.5, 0.3531], ["H", 0.0, 0.8333, 0.3531], ["H", 1.0, 0.3333, 0.3531], ["Ga", 0.9985, 0.5015, 0.0013], ["Ga", 0.1687, 0.8342, 0.9979], ["Ga", 0.9997, 1.0, 0.9994], ["Ga", 0.1681, 0.3387, 0.0006], ["Ga", 0.3355, 0.671, 0.997], ["Ga", 0.3323, 0.1692, 0.9988], ["Ga", 0.5017, 0.5029, 0.0021], ["Ga", 0.6675, 0.8324, 0.9985], ["Ga", 0.499, 0.0008, 0.0021], ["Ga", 0.6693, 0.3357, 0.9993], ["Ga", 0.8312, 0.6648, 0.9975], ["Ga", 0.8366, 0.1659, 0.0003], ["N", 0.168, 0.6692, 0.0133], ["N", 0.3315, 0.0026, 0.0135], ["N", 0.1669, 0.1703, 0.0136], ["N", 0.3345, 0.5054, 0.0141], ["N", 0.5011, 0.834, 0.0135], ["N", 0.5008, 0.3324, 0.0133], ["N", 0.6688, 0.6682, 0.0146], ["N", 0.8332, 0.9983, 0.0137], ["N", 0.6685, 0.1683, 0.0138], ["N", 0.8323, 0.5002, 0.0144], ["N", 0.0003, 0.831, 0.0126], ["N", 0.0004, 0.3347, 0.0141], ["Ga", 0.1677, 0.6677, 0.0566], ["Ga", 0.3323, 0.0002, 0.057], ["Ga", 0.1667, 0.167, 0.0569], ["Ga", 0.3334, 0.5014, 0.0571], ["Ga", 0.5002, 0.8324, 0.0568], ["Ga", 0.5002, 0.3327, 0.057], ["Ga", 0.6679, 0.6675, 0.0571], ["Ga", 0.8331, 0.9991, 0.0569], ["Ga", 0.6673, 0.1674, 0.0571], ["Ga", 0.8329, 0.5005, 0.0572], ["Ga", 0.9999, 0.8323, 0.0562], ["Ga", 0.0001, 0.3334, 0.0574], ["N", 0.0, 0.5, 0.0714], ["N", 0.1667, 0.8333, 0.0714], ["N", 0.0, 0.0, 0.0714], ["N", 0.1667, 0.3333, 0.0714], ["N", 0.3333, 0.6667, 0.0714], ["N", 0.3333, 0.1667, 0.0714], ["N", 0.5, 0.5, 0.0714], ["N", 0.6667, 0.8333, 0.0714], ["N", 0.5, 0.0, 0.0714], ["N", 0.6667, 0.3333, 0.0714], ["N", 0.8333, 0.6667, 0.0714], ["N", 0.8333, 0.1667, 0.0714], ["Ga", 0.0, 0.5, 0.1146], ["Ga", 0.1667, 0.8333, 0.1146], ["Ga", 0.0, 0.0, 0.1146], ["Ga", 0.1667, 0.3333, 0.1146], ["Ga", 0.3333, 0.6667, 0.1146], ["Ga", 0.3333, 0.1667, 0.1146], ["Ga", 0.5, 0.5, 0.1146], ["Ga", 0.6667, 0.8333, 0.1146], ["Ga", 0.5, 0.0, 0.1146], ["Ga", 0.6667, 0.3333, 0.1146], ["Ga", 0.8333, 0.6667, 0.1146], ["Ga", 0.8333, 0.1667, 0.1146], ["N", 0.1667, 0.6667, 0.1287], ["N", 0.3333, 1.0, 0.1287], ["N", 0.1667, 0.1667, 0.1287], ["N", 0.3333, 0.5, 0.1287], ["N", 0.5, 0.8333, 0.1287], ["N", 0.5, 0.3333, 0.1287], ["N", 0.6667, 0.6667, 0.1287], ["N", 0.8333, 1.0, 0.1287], ["N", 0.6667, 0.1667, 0.1287], ["N", 0.8333, 0.5, 0.1287], ["N", 0.0, 0.8333, 0.1287], ["N", 1.0, 0.3333, 0.1287], ["Ga", 0.1667, 0.6667, 0.1719], ["Ga", 0.3333, 1.0, 0.1719], ["Ga", 0.1667, 0.1667, 0.1719], ["Ga", 0.3333, 0.5, 0.1719], ["Ga", 0.5, 0.8333, 0.1719], ["Ga", 0.5, 0.3333, 0.1719], ["Ga", 0.6667, 0.6667, 0.1719], ["Ga", 0.8333, 1.0, 0.1719], ["Ga", 0.6667, 0.1667, 0.1719], ["Ga", 0.8333, 0.5, 0.1719], ["Ga", 0.0, 0.8333, 0.1719], ["Ga", 1.0, 0.3333, 0.1719], ["N", 0.0, 0.5, 0.186], ["N", 0.1667, 0.8333, 0.186], ["N", 0.0, 0.0, 0.186], ["N", 0.1667, 0.3333, 0.186], ["N", 0.3333, 0.6667, 0.186], ["N", 0.3333, 0.1667, 0.186], ["N", 0.5, 0.5, 0.186], ["N", 0.6667, 0.8333, 0.186], ["N", 0.5, 0.0, 0.186], ["N", 0.6667, 0.3333, 0.186], ["N", 0.8333, 0.6667, 0.186], ["N", 0.8333, 0.1667, 0.186], ["Ga", 0.0, 0.5, 0.2292], ["Ga", 0.1667, 0.8333, 0.2292], ["Ga", 0.0, 0.0, 0.2292], ["Ga", 0.1667, 0.3333, 0.2292], ["Ga", 0.3333, 0.6667, 0.2292], ["Ga", 0.3333, 0.1667, 0.2292], ["Ga", 0.5, 0.5, 0.2292], ["Ga", 0.6667, 0.8333, 0.2292], ["Ga", 0.5, 0.0, 0.2292], ["Ga", 0.6667, 0.3333, 0.2292], ["Ga", 0.8333, 0.6667, 0.2292], ["Ga", 0.8333, 0.1667, 0.2292], ["N", 0.1667, 0.6667, 0.2433], ["N", 0.3333, 1.0, 0.2433], ["N", 0.1667, 0.1667, 0.2433], ["N", 0.3333, 0.5, 0.2433], ["N", 0.5, 0.8333, 0.2433], ["N", 0.5, 0.3333, 0.2433], ["N", 0.6667, 0.6667, 0.2433], ["N", 0.8333, 1.0, 0.2433], ["N", 0.6667, 0.1667, 0.2433], ["N", 0.8333, 0.5, 0.2433], ["N", 0.0, 0.8333, 0.2433], ["N", 1.0, 0.3333, 0.2433], ["H", 0.3333, 1.0, 0.2658], ["H", 0.1667, 0.1667, 0.2658], ["H", 0.3333, 0.5, 0.2658], ["H", 0.5, 0.8333, 0.2658], ["H", 0.6667, 0.6667, 0.2658], ["H", 0.6667, 0.1667, 0.2658], ["H", 0.8333, 0.5, 0.2658], ["H", 0.0, 0.8333, 0.2658], ["H", 1.0, 0.3333, 0.2658], ["N", 0.8093, 0.1074, 0.7632], ["Zr", 0.7442, 0.4224, 0.7274], ["Zr", 0.7742, 0.4067, 0.807], ["O", 0.0846, 0.8585, 0.6984], ["O", 0.0363, 0.949, 0.758], ["O", 0.6435, 0.5297, 0.7088], ["O", 0.9005, 0.8548, 0.8047], ["O", 0.7391, 0.2882, 0.9034], ["O", 0.285, 0.7128, 0.777], ["O", 0.5683, 0.2351, 0.7178], ["N", 0.8302, 0.2771, 0.7137], ["Zr", 0.0717, 0.3478, 0.8083], ["O", 0.0167, 0.8661, 0.9025], ["O", 0.4995, 0.0103, 0.9605], ["O", 0.0401, 0.1585, 0.8325], ["O", 0.0148, 0.5368, 0.9033], ["O", 0.4797, 0.4891, 0.9066], ["O", 0.5014, 0.0513, 0.6543], ["O", 0.8172, 0.8055, 0.864], ["Zr", 0.159, 0.5274, 0.9344], ["Zr", 0.6313, 0.1263, 0.6934], ["O", 0.6495, 0.8808, 0.8321], ["O", 0.8, 0.392, 0.8503], ["O", 0.0186, 0.5049, 0.6626], ["Si", 0.9168, 0.8003, 0.772], ["Zr", 0.7089, 0.9563, 0.8778], ["O", 0.3839, 0.01, 0.7602], ["Zr", 0.0988, 0.241, 0.8748], ["O", 0.9507, 0.6763, 0.7735], ["Zr", 0.561, 0.5812, 0.7474], ["O", 0.4938, 0.4945, 0.9609], ["O", 0.7883, 0.6084, 0.8995], ["O", 0.203, 0.8608, 0.9557], ["Zr", 0.4276, 0.2068, 0.757], ["O", 0.839, 0.3871, 0.7639], ["N", 0.7915, 0.687, 0.6619], ["Si", 0.3412, 0.501, 0.6729], ["Zr", 0.6779, 0.1479, 0.9391], ["O", 0.2946, 0.1014, 0.6592], ["N", 0.2634, 0.1711, 0.7297], ["O", 0.9044, 0.1002, 0.8875], ["O", 0.6609, 0.5126, 0.8194], ["O", 0.3163, 0.9892, 0.9033], ["O", 0.6883, 0.1147, 0.8546], ["Si", 0.8145, 0.8513, 0.6725], ["O", 0.216, 0.1742, 0.9027], ["O", 0.2204, 0.4185, 0.9037], ["O", 0.3961, 0.4107, 0.7635], ["O", 0.6869, 0.3266, 0.9574], ["Zr", 0.4236, 0.4154, 0.8146], ["O", 0.4966, 0.6027, 0.844], ["Si", 0.6439, 0.5296, 0.6724], ["O", 0.5567, 0.6463, 0.7914], ["Zr", 0.099, 0.5962, 0.8616], ["Zr", 0.7072, 0.7152, 0.8273], ["O", 0.1878, 0.367, 0.6588], ["O", 0.3189, 0.1802, 0.9568], ["O", 0.8339, 0.9037, 0.7073], ["Zr", 0.2106, 0.3257, 0.7404], ["O", 0.5851, 0.9866, 0.9077], ["O", 0.0899, 0.4033, 0.8541], ["Zr", 0.6886, 0.0787, 0.8057], ["Zr", 0.4045, 0.8616, 0.7425], ["Zr", 0.4072, 0.5972, 0.8831], ["O", 0.9905, 0.6979, 0.8577], ["O", 0.3419, 0.207, 0.7979], ["O", 0.5546, 0.8991, 0.7792], ["O", 0.9682, 0.9756, 0.6598], ["N", 0.0633, 0.3941, 0.7545], ["N", 0.8042, 0.6295, 0.9565], ["O", 0.6613, 0.8042, 0.9583], ["O", 0.8644, 0.2622, 0.8099], ["O", 0.3357, 0.6376, 0.6603], ["O", 0.0495, 0.202, 0.708], ["O", 0.1234, 0.2239, 0.781], ["Zr", 0.3287, 0.1257, 0.8714], ["O", 0.3111, 0.3088, 0.8512], ["Zr", 0.4167, 0.71, 0.8087], ["O", 0.9479, 0.5712, 0.7195], ["O", 0.8324, 0.1584, 0.9594], ["Zr", 0.0796, 0.0231, 0.713], ["Si", 0.6907, 0.2555, 0.8689], ["O", 0.5895, 0.7558, 0.8966], ["Zr", 0.9807, 0.3091, 0.6828], ["N", 0.4868, 0.5016, 0.659], ["Si", 0.8872, 0.2738, 0.75], ["Zr", 0.3292, 0.3495, 0.936], ["Zr", 0.3723, 0.8615, 0.9299], ["Zr", 0.8394, 0.4974, 0.9321], ["O", 0.184, 0.3712, 0.959], ["O", 0.5243, 0.7313, 0.7356], ["O", 0.9925, 0.5005, 0.9597], ["Zr", 0.0978, 0.6903, 0.6916], ["O", 0.0329, 0.5268, 0.8079], ["O", 0.6871, 0.8637, 0.6579], ["O", 0.7685, 0.7512, 0.7552], ["O", 0.2175, 0.7011, 0.7246], ["O", 0.2812, 0.6843, 0.8984], ["O", 0.6709, 0.4006, 0.6611], ["Si", 0.3408, 0.9898, 0.6695], ["Zr", 0.1211, 0.0698, 0.8062], ["O", 0.3242, 0.4761, 0.7082], ["O", 0.2306, 0.8354, 0.6548], ["Zr", 0.1496, 0.9896, 0.9336], ["O", 0.6065, 0.9736, 0.718], ["N", 0.3222, 0.6857, 0.9552], ["Zr", 0.6518, 0.6528, 0.935], ["O", 0.0197, 0.0001, 0.9596], ["O", 0.5321, 0.2262, 0.8641], ["O", 0.6152, 0.2098, 0.7991], ["O", 0.3858, 0.9693, 0.7018], ["O", 0.8145, 0.1827, 0.6589], ["Si", 0.9088, 0.7441, 0.8814], ["O", 0.2899, 0.4898, 0.8061], ["Zr", 0.7179, 0.9146, 0.744], ["O", 0.1997, 0.0145, 0.8401], ["O", 0.3015, 0.6972, 0.8435], ["O", 0.6281, 0.4221, 0.7616], ["Zr", 0.0763, 0.5897, 0.7634]]}, "structure_after_r2scan": {"lattice_angstrom": [[9.567, 5.524, 0.0], [-9.567, 5.524, 0.0], [0.0, 0.0, 45.336]], "sites_fractional": [["Ga", 0.0018, 0.501, 0.621], ["Ga", 0.1714, 0.8328, 0.6161], ["Ga", 0.9996, 0.0, 0.6199], ["Ga", 0.1721, 0.338, 0.6185], ["Ga", 0.334, 0.6659, 0.6214], ["Ga", 0.3298, 0.1619, 0.621], ["Ga", 0.4979, 0.5015, 0.618], ["Ga", 0.6653, 0.8336, 0.6188], ["Ga", 0.5029, 0.0064, 0.6149], ["Ga", 0.667, 0.343, 0.6212], ["Ga", 0.8319, 0.672, 0.6211], ["Ga", 0.8289, 0.1646, 0.6176], ["N", 0.1674, 0.6627, 0.6051], ["N", 0.3333, 0.002, 0.6029], ["N", 0.1664, 0.1671, 0.6064], ["N", 0.3336, 0.5028, 0.6038], ["N", 0.4985, 0.8344, 0.6056], ["N", 0.496, 0.3299, 0.6058], ["N", 0.6659, 0.668, 0.6038], ["N", 0.8341, 0.0015, 0.6044], ["N", 0.6697, 0.1771, 0.6045], ["N", 0.837, 0.5057, 0.6065], ["N", 0.0023, 0.834, 0.6057], ["N", 0.0004, 0.3334, 0.6062], ["Ga", 0.167, 0.6651, 0.5619], ["Ga", 0.3331, 0.0009, 0.5606], ["Ga", 0.1669, 0.1665, 0.5623], ["Ga", 0.3338, 0.5008, 0.5614], ["Ga", 0.4994, 0.8321, 0.5619], ["Ga", 0.4994, 0.3323, 0.5624], ["Ga", 0.6668, 0.6668, 0.5615], ["Ga", 0.8335, 1.0, 0.5616], ["Ga", 0.6678, 0.1695, 0.5613], ["Ga", 0.8341, 0.5012, 0.5627], ["Ga", 0.9993, 0.8328, 0.562], ["Ga", 0.0004, 0.334, 0.5622], ["N", 0.0, 0.5, 0.5475], ["N", 0.1667, 0.8333, 0.5475], ["N", 0.0, 0.0, 0.5475], ["N", 0.1667, 0.3333, 0.5475], ["N", 0.3333, 0.6667, 0.5475], ["N", 0.3333, 0.1667, 0.5475], ["N", 0.5, 0.5, 0.5475], ["N", 0.6667, 0.8333, 0.5475], ["N", 0.5, 0.0, 0.5475], ["N", 0.6667, 0.3333, 0.5475], ["N", 0.8333, 0.6667, 0.5475], ["N", 0.8333, 0.1667, 0.5475], ["Ga", 0.0, 0.5, 0.5043], ["Ga", 0.1667, 0.8333, 0.5043], ["Ga", 0.0, 0.0, 0.5043], ["Ga", 0.1667, 0.3333, 0.5043], ["Ga", 0.3333, 0.6667, 0.5043], ["Ga", 0.3333, 0.1667, 0.5043], ["Ga", 0.5, 0.5, 0.5043], ["Ga", 0.6667, 0.8333, 0.5043], ["Ga", 0.5, 0.0, 0.5043], ["Ga", 0.6667, 0.3333, 0.5043], ["Ga", 0.8333, 0.6667, 0.5043], ["Ga", 0.8333, 0.1667, 0.5043], ["N", 0.1667, 0.6667, 0.4902], ["N", 0.3333, 1.0, 0.4902], ["N", 0.1667, 0.1667, 0.4902], ["N", 0.3333, 0.5, 0.4902], ["N", 0.5, 0.8333, 0.4902], ["N", 0.5, 0.3333, 0.4902], ["N", 0.6667, 0.6667, 0.4902], ["N", 0.8333, 1.0, 0.4902], ["N", 0.6667, 0.1667, 0.4902], ["N", 0.8333, 0.5, 0.4902], ["N", 0.0, 0.8333, 0.4902], ["N", 1.0, 0.3333, 0.4902], ["Ga", 0.1667, 0.6667, 0.447], ["Ga", 0.3333, 1.0, 0.447], ["Ga", 0.1667, 0.1667, 0.447], ["Ga", 0.3333, 0.5, 0.447], ["Ga", 0.5, 0.8333, 0.447], ["Ga", 0.5, 0.3333, 0.447], ["Ga", 0.6667, 0.6667, 0.447], ["Ga", 0.8333, 1.0, 0.447], ["Ga", 0.6667, 0.1667, 0.447], ["Ga", 0.8333, 0.5, 0.447], ["Ga", 0.0, 0.8333, 0.447], ["Ga", 1.0, 0.3333, 0.447], ["N", 0.0, 0.5, 0.4329], ["N", 0.1667, 0.8333, 0.4329], ["N", 0.0, 0.0, 0.4329], ["N", 0.1667, 0.3333, 0.4329], ["N", 0.3333, 0.6667, 0.4329], ["N", 0.3333, 0.1667, 0.4329], ["N", 0.5, 0.5, 0.4329], ["N", 0.6667, 0.8333, 0.4329], ["N", 0.5, 0.0, 0.4329], ["N", 0.6667, 0.3333, 0.4329], ["N", 0.8333, 0.6667, 0.4329], ["N", 0.8333, 0.1667, 0.4329], ["Ga", 0.0, 0.5, 0.3897], ["Ga", 0.1667, 0.8333, 0.3897], ["Ga", 0.0, 0.0, 0.3897], ["Ga", 0.1667, 0.3333, 0.3897], ["Ga", 0.3333, 0.6667, 0.3897], ["Ga", 0.3333, 0.1667, 0.3897], ["Ga", 0.5, 0.5, 0.3897], ["Ga", 0.6667, 0.8333, 0.3897], ["Ga", 0.5, 0.0, 0.3897], ["Ga", 0.6667, 0.3333, 0.3897], ["Ga", 0.8333, 0.6667, 0.3897], ["Ga", 0.8333, 0.1667, 0.3897], ["N", 0.1667, 0.6667, 0.3756], ["N", 0.3333, 1.0, 0.3756], ["N", 0.1667, 0.1667, 0.3756], ["N", 0.3333, 0.5, 0.3756], ["N", 0.5, 0.8333, 0.3756], ["N", 0.5, 0.3333, 0.3756], ["N", 0.6667, 0.6667, 0.3756], ["N", 0.8333, 1.0, 0.3756], ["N", 0.6667, 0.1667, 0.3756], ["N", 0.8333, 0.5, 0.3756], ["N", 0.0, 0.8333, 0.3756], ["N", 1.0, 0.3333, 0.3756], ["H", 0.3333, 1.0, 0.3531], ["H", 0.1667, 0.1667, 0.3531], ["H", 0.3333, 0.5, 0.3531], ["H", 0.5, 0.8333, 0.3531], ["H", 0.6667, 0.6667, 0.3531], ["H", 0.6667, 0.1667, 0.3531], ["H", 0.8333, 0.5, 0.3531], ["H", 0.0, 0.8333, 0.3531], ["H", 1.0, 0.3333, 0.3531], ["Ga", 0.9982, 0.5001, 0.0014], ["Ga", 0.1681, 0.8332, 0.998], ["Ga", 0.9993, 0.9982, 0.9996], ["Ga", 0.1678, 0.337, 0.0007], ["Ga", 0.334, 0.6693, 0.9972], ["Ga", 0.3316, 0.1677, 0.9987], ["Ga", 0.5008, 0.5009, 0.002], ["Ga", 0.6669, 0.8298, 0.9987], ["Ga", 0.4987, 0.9991, 0.0019], ["Ga", 0.6689, 0.333, 0.9993], ["Ga", 0.8296, 0.6616, 0.9975], ["Ga", 0.8358, 0.1641, 0.0005], ["N", 0.1669, 0.668, 0.0136], ["N", 0.3315, 0.0015, 0.0136], ["N", 0.1666, 0.1689, 0.0138], ["N", 0.3342, 0.504, 0.0143], ["N", 0.5008, 0.8326, 0.0135], ["N", 0.5008, 0.3309, 0.0133], ["N", 0.6679, 0.6658, 0.0147], ["N", 0.8327, 0.9965, 0.0139], ["N", 0.6678, 0.1662, 0.0141], ["N", 0.8317, 0.4977, 0.0145], ["N", 0.9995, 0.829, 0.0127], ["N", 0.0001, 0.3333, 0.0142], ["Ga", 0.1674, 0.6676, 0.0567], ["Ga", 0.3323, 0.0001, 0.0569], ["Ga", 0.1667, 0.167, 0.0569], ["Ga", 0.3334, 0.5014, 0.0571], ["Ga", 0.5002, 0.8323, 0.0567], ["Ga", 0.5002, 0.3325, 0.0568], ["Ga", 0.6678, 0.6672, 0.0571], ["Ga", 0.833, 0.9989, 0.0569], ["Ga", 0.6671, 0.1672, 0.0572], ["Ga", 0.8328, 0.5002, 0.0571], ["Ga", 0.9997, 0.8319, 0.0561], ["Ga", 0.0001, 0.3333, 0.0573], ["N", 0.0, 0.5, 0.0714], ["N", 0.1667, 0.8333, 0.0714], ["N", 0.0, 0.0, 0.0714], ["N", 0.1667, 0.3333, 0.0714], ["N", 0.3333, 0.6667, 0.0714], ["N", 0.3333, 0.1667, 0.0714], ["N", 0.5, 0.5, 0.0714], ["N", 0.6667, 0.8333, 0.0714], ["N", 0.5, 0.0, 0.0714], ["N", 0.6667, 0.3333, 0.0714], ["N", 0.8333, 0.6667, 0.0714], ["N", 0.8333, 0.1667, 0.0714], ["Ga", 0.0, 0.5, 0.1146], ["Ga", 0.1667, 0.8333, 0.1146], ["Ga", 0.0, 0.0, 0.1146], ["Ga", 0.1667, 0.3333, 0.1146], ["Ga", 0.3333, 0.6667, 0.1146], ["Ga", 0.3333, 0.1667, 0.1146], ["Ga", 0.5, 0.5, 0.1146], ["Ga", 0.6667, 0.8333, 0.1146], ["Ga", 0.5, 0.0, 0.1146], ["Ga", 0.6667, 0.3333, 0.1146], ["Ga", 0.8333, 0.6667, 0.1146], ["Ga", 0.8333, 0.1667, 0.1146], ["N", 0.1667, 0.6667, 0.1287], ["N", 0.3333, 1.0, 0.1287], ["N", 0.1667, 0.1667, 0.1287], ["N", 0.3333, 0.5, 0.1287], ["N", 0.5, 0.8333, 0.1287], ["N", 0.5, 0.3333, 0.1287], ["N", 0.6667, 0.6667, 0.1287], ["N", 0.8333, 1.0, 0.1287], ["N", 0.6667, 0.1667, 0.1287], ["N", 0.8333, 0.5, 0.1287], ["N", 0.0, 0.8333, 0.1287], ["N", 1.0, 0.3333, 0.1287], ["Ga", 0.1667, 0.6667, 0.1719], ["Ga", 0.3333, 1.0, 0.1719], ["Ga", 0.1667, 0.1667, 0.1719], ["Ga", 0.3333, 0.5, 0.1719], ["Ga", 0.5, 0.8333, 0.1719], ["Ga", 0.5, 0.3333, 0.1719], ["Ga", 0.6667, 0.6667, 0.1719], ["Ga", 0.8333, 1.0, 0.1719], ["Ga", 0.6667, 0.1667, 0.1719], ["Ga", 0.8333, 0.5, 0.1719], ["Ga", 0.0, 0.8333, 0.1719], ["Ga", 1.0, 0.3333, 0.1719], ["N", 0.0, 0.5, 0.186], ["N", 0.1667, 0.8333, 0.186], ["N", 0.0, 0.0, 0.186], ["N", 0.1667, 0.3333, 0.186], ["N", 0.3333, 0.6667, 0.186], ["N", 0.3333, 0.1667, 0.186], ["N", 0.5, 0.5, 0.186], ["N", 0.6667, 0.8333, 0.186], ["N", 0.5, 0.0, 0.186], ["N", 0.6667, 0.3333, 0.186], ["N", 0.8333, 0.6667, 0.186], ["N", 0.8333, 0.1667, 0.186], ["Ga", 0.0, 0.5, 0.2292], ["Ga", 0.1667, 0.8333, 0.2292], ["Ga", 0.0, 0.0, 0.2292], ["Ga", 0.1667, 0.3333, 0.2292], ["Ga", 0.3333, 0.6667, 0.2292], ["Ga", 0.3333, 0.1667, 0.2292], ["Ga", 0.5, 0.5, 0.2292], ["Ga", 0.6667, 0.8333, 0.2292], ["Ga", 0.5, 0.0, 0.2292], ["Ga", 0.6667, 0.3333, 0.2292], ["Ga", 0.8333, 0.6667, 0.2292], ["Ga", 0.8333, 0.1667, 0.2292], ["N", 0.1667, 0.6667, 0.2433], ["N", 0.3333, 1.0, 0.2433], ["N", 0.1667, 0.1667, 0.2433], ["N", 0.3333, 0.5, 0.2433], ["N", 0.5, 0.8333, 0.2433], ["N", 0.5, 0.3333, 0.2433], ["N", 0.6667, 0.6667, 0.2433], ["N", 0.8333, 1.0, 0.2433], ["N", 0.6667, 0.1667, 0.2433], ["N", 0.8333, 0.5, 0.2433], ["N", 0.0, 0.8333, 0.2433], ["N", 1.0, 0.3333, 0.2433], ["H", 0.3333, 1.0, 0.2658], ["H", 0.1667, 0.1667, 0.2658], ["H", 0.3333, 0.5, 0.2658], ["H", 0.5, 0.8333, 0.2658], ["H", 0.6667, 0.6667, 0.2658], ["H", 0.6667, 0.1667, 0.2658], ["H", 0.8333, 0.5, 0.2658], ["H", 0.0, 0.8333, 0.2658], ["H", 1.0, 0.3333, 0.2658], ["N", 0.8089, 0.1011, 0.7635], ["Zr", 0.7457, 0.418, 0.7273], ["Zr", 0.7756, 0.403, 0.8065], ["O", 0.0866, 0.8502, 0.6995], ["O", 0.0339, 0.9378, 0.7577], ["O", 0.6472, 0.5263, 0.7089], ["O", 0.9038, 0.8463, 0.805], ["O", 0.7367, 0.2819, 0.903], ["O", 0.2836, 0.7076, 0.7777], ["O", 0.5724, 0.2287, 0.7186], ["N", 0.8342, 0.2714, 0.7135], ["Zr", 0.0687, 0.3383, 0.8082], ["O", 0.0086, 0.8551, 0.9033], ["O", 0.4998, 0.0064, 0.9606], ["O", 0.0394, 0.1495, 0.8325], ["O", 0.0121, 0.5285, 0.9032], ["O", 0.4763, 0.4862, 0.9067], ["O", 0.5002, 0.0458, 0.6549], ["O", 0.8111, 0.7943, 0.8639], ["Zr", 0.157, 0.523, 0.9342], ["Zr", 0.6331, 0.1209, 0.6931], ["O", 0.6462, 0.8719, 0.8322], ["O", 0.7969, 0.3859, 0.8499], ["O", 0.0187, 0.4979, 0.663], ["Si", 0.9148, 0.7902, 0.772], ["Zr", 0.7049, 0.9484, 0.8771], ["O", 0.3868, 0.0026, 0.7614], ["Zr", 0.0937, 0.2323, 0.8745], ["O", 0.9443, 0.6627, 0.7745], ["Zr", 0.5559, 0.5723, 0.7465], ["O", 0.4898, 0.4903, 0.9611], ["O", 0.7849, 0.6008, 0.9001], ["O", 0.2022, 0.8612, 0.9564], ["Zr", 0.4309, 0.1991, 0.758], ["O", 0.8389, 0.3786, 0.7635], ["N", 0.7962, 0.6833, 0.6625], ["Si", 0.3458, 0.4984, 0.6738], ["Zr", 0.6772, 0.142, 0.9385], ["O", 0.2946, 0.0979, 0.6606], ["N", 0.2616, 0.1602, 0.7317], ["O", 0.9, 0.0914, 0.8879], ["O", 0.6602, 0.505, 0.8195], ["O", 0.3135, 0.987, 0.9037], ["O", 0.6836, 0.1075, 0.8546], ["Si", 0.818, 0.8469, 0.6727], ["O", 0.2111, 0.1671, 0.9027], ["O", 0.2178, 0.4123, 0.9037], ["O", 0.3952, 0.4023, 0.7641], ["O", 0.687, 0.3203, 0.9578], ["Zr", 0.4229, 0.4078, 0.8148], ["O", 0.4984, 0.5941, 0.8441], ["Si", 0.6478, 0.5265, 0.6726], ["O", 0.5499, 0.6343, 0.7913], ["Zr", 0.0963, 0.5871, 0.8613], ["Zr", 0.7061, 0.7078, 0.8263], ["O", 0.1924, 0.3637, 0.66], ["O", 0.3153, 0.178, 0.9572], ["O", 0.8365, 0.8962, 0.7077], ["Zr", 0.2109, 0.318, 0.7408], ["O", 0.5824, 0.979, 0.9079], ["O", 0.0847, 0.394, 0.8543], ["Zr", 0.6857, 0.0726, 0.8052], ["Zr", 0.4054, 0.855, 0.7426], ["Zr", 0.4034, 0.5931, 0.8822], ["O", 0.9878, 0.689, 0.8583], ["O", 0.3434, 0.1991, 0.7986], ["O", 0.5544, 0.8921, 0.7794], ["O", 0.9714, 0.9733, 0.6604], ["N", 0.064, 0.3867, 0.7553], ["N", 0.7994, 0.6217, 0.9569], ["O", 0.6597, 0.7971, 0.9588], ["O", 0.8624, 0.2547, 0.8105], ["O", 0.3361, 0.6339, 0.6617], ["O", 0.0508, 0.1976, 0.7087], ["O", 0.1239, 0.2169, 0.7811], ["Zr", 0.3255, 0.1206, 0.8707], ["O", 0.3093, 0.3006, 0.8517], ["Zr", 0.415, 0.7007, 0.8086], ["O", 0.9506, 0.5661, 0.72], ["O", 0.8302, 0.1551, 0.9599], ["Zr", 0.0835, 0.0174, 0.7124], ["Si", 0.6878, 0.2496, 0.8685], ["O", 0.584, 0.7504, 0.8967], ["Zr", 0.9811, 0.3007, 0.6821], ["N", 0.4907, 0.5, 0.6597], ["Si", 0.8884, 0.2666, 0.7497], ["Zr", 0.3268, 0.3457, 0.9354], ["Zr", 0.3699, 0.8589, 0.9294], ["Zr", 0.8375, 0.4912, 0.932], ["O", 0.1841, 0.3694, 0.9595], ["O", 0.5248, 0.7278, 0.7363], ["O", 0.9914, 0.4973, 0.96], ["Zr", 0.1008, 0.6834, 0.6917], ["O", 0.0329, 0.5204, 0.8083], ["O", 0.689, 0.8582, 0.6588], ["O", 0.7641, 0.7421, 0.7564], ["O", 0.2185, 0.6932, 0.725], ["O", 0.2765, 0.6795, 0.8992], ["O", 0.673, 0.3961, 0.6616], ["Si", 0.3405, 0.985, 0.6702], ["Zr", 0.1189, 0.0602, 0.8056], ["O", 0.3358, 0.4739, 0.7094], ["O", 0.2298, 0.8315, 0.6554], ["Zr", 0.1449, 0.9846, 0.9331], ["O", 0.608, 0.9716, 0.7187], ["N", 0.3181, 0.6829, 0.9558], ["Zr", 0.6484, 0.6475, 0.9347], ["O", 0.018, 0.9955, 0.9601], ["O", 0.5295, 0.2211, 0.865], ["O", 0.614, 0.2058, 0.7993], ["O", 0.3847, 0.9637, 0.7024], ["O", 0.8129, 0.1743, 0.659], ["Si", 0.9038, 0.735, 0.8812], ["O", 0.2866, 0.48, 0.8072], ["Zr", 0.7195, 0.9094, 0.7437], ["O", 0.1942, 0.0053, 0.8401], ["O", 0.3046, 0.6819, 0.8451], ["O", 0.6296, 0.4177, 0.7615], ["Zr", 0.0762, 0.5819, 0.7635]]}, "definitions": "The barrier for holes is the channel's valence edge less the insulator's, and that for electrons is the insulator's conduction edge less the channel's. By our own rule, the glass's valence edge passes over one filled level for every 20 anions, which in oxides usually puts it 0.2 to 0.7 eV under the highest, and with nitrogen can put it further. Its conduction edge passes over up to as many empty levels that are spread over fewer than ten atoms.", "notes_on_the_results": {"known_limit": "Against 12 measured cases on GaN and SiC, ten of this method's conduction edges were within about 0.8 eV, as often high as low. MgO's was about 3 eV too low, and that of an oxide of Al and Ti 1.5 eV too high. So a change in the barrier for electrons between insulators was no better than predicting none. "}, "run_times": ["r²SCAN and HSE06 on the channel's crystal (4 atoms): 11 s on 16 vCPUs (Intel Xeon).", "melt, quench and vibrations of the glass with PET-MAD, 6 runs (102 atoms): 1,343 to 1,429 s each on 4 vCPUs (AMD EPYC).", "r²SCAN relaxation of the glass in the DFT code, 6 runs (102 atoms): 193 to 798 s each on 16 vCPUs (AMD EPYC, Intel Xeon).", "levels of the glass in the DFT code, once with HSE06 and twice with dielectric-dependent PBE0, 6 runs (102 atoms): 221 to 523 s each on 16 vCPUs (AMD EPYC, Intel Xeon).", "melt and quench of the insulator on the channel with PET-MAD, 10 runs (287 atoms): 958 to 1,944 s each on 16 vCPUs (AMD EPYC).", "r²SCAN relaxation of the stack in the DFT code, 10 runs (377 atoms): 375 to 683 s each on 16 vCPUs (AMD EPYC)."]}